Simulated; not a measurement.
{"material": "amorphous Al₇₅Y₂₅ oxide", "nominal_atomic_percent": {"Al": 30.0, "O": 60.0, "Y": 10.0}, "how_its_cells_were_made": "The learned potential PET-MAD-S 1.6 cooled 6 melts of about 100 atoms (starting temperature 3300 to 3900 K) at 72 to 85 K/ps, with its pressure corrected to DFT's, to 45% of their starting temperature, and then to 300 K in a few ps. VASP, in r²SCAN+rVV10 without spin, then relaxed each glass's atoms and volume at 0 K. Springs kept the hot anions from pairing. So fast a quench leaves more disorder than a real glass has, and the composition may really crystallise or unmix.", "cell": "Number 5 of 6. One cell's values scatter about the glass's.", "atoms_in_the_cell": {"Al": 30, "O": 60, "Y": 10}, "structure": {"method": "A learned potential's quench, last relaxed in r²SCAN+rVV10 by our DFT code.", "cubic_cell_side_angstrom": 10.425, "positions_angstrom": {"Al": [[7.77, 4.69, 5.7], [3.8, 9.54, 5.59], [9.49, 9.66, 10.36], [1.87, 4.86, 6.24], [3.98, 0.82, 7.87], [5.6, 7.05, 4.53], [6.43, 2.54, 4.06], [4.43, 7.44, 7.61], [2.64, 3.29, 8.68], [10.05, 1.92, 8.81], [8.45, 4.89, 8.41], [4.98, 3.52, 1.41], [10.03, 6.93, 6.33], [7.44, 4.97, 2.65], [5.72, 5.76, 9.57], [7.92, 1.07, 1.92], [2.07, 4.56, 1.36], [8.2, 7.74, 8.43], [10.27, 7.18, 3.37], [4.63, 6.4, 1.97], [8.33, 1.43, 6.14], [9.19, 3.01, 0.73], [0.86, 2.48, 6.37], [2.56, 6.84, 4.64], [9.63, 5.64, 0.75], [1.49, 7.99, 1.15], [6.33, 9.9, 7.68], [5.18, 0.4, 2.56], [2.62, 9.33, 3.11], [8.02, 8.86, 5.27]], "O": [[5.03, 10.38, 6.58], [6.22, 5.55, 5.3], [9.22, 2.12, 2.55], [5.63, 8.39, 8.46], [9.74, 1.9, 6.99], [4.72, 5.8, 8.13], [2.56, 3.12, 6.06], [8.83, 5.71, 6.78], [6.7, 1.02, 3.19], [9.78, 5.76, 9.45], [8.15, 8.59, 9.98], [1.15, 6.08, 3.68], [7.6, 8.67, 6.98], [4.06, 7.11, 3.48], [0.64, 8.77, 10.29], [2.0, 3.27, 2.66], [0.2, 4.32, 1.33], [8.92, 3.3, 9.22], [7.77, 2.84, 5.16], [7.31, 0.95, 7.44], [0.06, 1.84, 0.21], [2.66, 0.19, 6.62], [7.64, 1.91, 0.47], [6.33, 6.33, 2.6], [7.08, 4.01, 7.42], [9.49, 7.82, 4.86], [2.92, 8.08, 8.4], [8.23, 4.6, 1.13], [2.37, 8.66, 4.74], [5.42, 0.43, 9.03], [8.56, 5.03, 4.01], [0.72, 1.76, 4.72], [1.89, 0.47, 2.71], [0.32, 4.13, 5.82], [2.16, 4.81, 8.01], [0.79, 8.56, 2.7], [4.1, 10.25, 3.85], [5.2, 6.99, 0.38], [1.32, 2.2, 8.2], [5.76, 9.67, 1.42], [7.35, 6.21, 9.01], [2.88, 0.32, 9.39], [4.21, 2.6, 8.12], [1.31, 6.62, 6.31], [2.61, 3.48, 10.41], [4.37, 1.84, 1.8], [9.8, 0.15, 8.92], [9.28, 6.94, 1.92], [5.65, 4.11, 10.29], [3.05, 8.73, 1.47], [6.28, 3.63, 2.68], [4.58, 7.86, 5.89], [1.7, 6.31, 0.68], [8.67, 0.05, 5.04], [9.99, 7.9, 7.82], [4.95, 2.61, 4.88], [6.82, 8.33, 4.13], [8.85, 9.99, 1.66], [3.32, 5.45, 5.41], [3.86, 4.86, 1.8]], "Y": [[4.43, 9.16, 10.13], [10.27, 0.24, 3.48], [2.12, 1.51, 0.78], [7.27, 8.14, 1.62], [6.58, 2.38, 9.01], [2.95, 2.03, 4.16], [1.29, 6.58, 8.83], [1.29, 9.77, 8.14], [0.02, 3.76, 3.66], [4.78, 4.18, 6.45]]}}, "density": {"method": "The volume that VASP's r²SCAN+rVV10 gave after the learned potential's quench.", "known_error": "It was 4% from the measured density (root mean square) in 45 oxide glasses and dense films.", "g_per_cm3": 3.9}, "thermal_conductivity": {"method": "Calculated by the harmonic theory of Allen and Feldman, in r²SCAN+rVV10 without spin, by our plane-wave PAW DFT code. That relaxed the cell's atoms again at its volume, to 0.003 eV/Å, and found its force constants by perturbation theory, at 500 eV and Γ. They were interpolated to 4×4×4 wavevectors, with the long-ranged forces of the Born charges. A mode's diffusivity sums its couplings to the others by the heat flux, and we gave that sum's delta function a Gaussian's standard deviation of 1.4 meV, which is four spacings of the lower half of the modes. The modes have Bose–Einstein statistics, and the structure is frozen at every temperature. Anharmonicity, the long free paths of sound waves, any electrons' heat and a film's interfaces are left out.", "known_error": "It usually reads low, and it failed its check on films. For about 55 bulk oxide glasses at room temperature, it gave a median 0.8 of the measured value, and 0.65 to 1.1 for eight in ten. About a quarter of those were measured as diffusivities, which we multiplied by our own heat capacities. For 19 oxide and nitride films the median was 0.8 too, but that range was 0.5 to 1.6, and it predicted the changes between one laboratory's films no better than assuming none. In–Zn and In–Ga–Zn oxides read 0.45 to 0.75, and no oxide of Hf or Zr could be checked. Other temperatures are nearly unchecked, and the cold values can be much lower still, as Si₃N₄'s was at 100 K.", "at_300_k_w_per_m_k": 1.23, "along_x_y_and_z_at_300_k_w_per_m_k": [1.19, 1.21, 1.3], "by_temperature_w_per_m_k": {"100 K": 0.507, "150 K": 0.772, "200 K": 0.973, "250 K": 1.12, "300 K": 1.23, "400 K": 1.37, "500 K": 1.45, "600 K": 1.5}}, "dielectric_response": {"method": "Perturbation theory in r²SCAN+rVV10 by our DFT code, on a shifted 2×2×2 mesh, with the ions' part from the harmonic modes at Γ. One soft mode can dominate that part in a cell.", "known_error": "These weren't themselves checked against measurements. In 356 oxide cells both constants were a median 2% above those of a method in VASP, whose static constant erred by about 25% against measured oxides. That one was 1.6 to 1.8 times too high for five of nine films with much La or Zr, and only 0.4 to 0.6 of the four highest measured constants, those of Nb₂O₅, SrTa₂O₆, LaLuO₃ and a bismuth borate.", "electronic_dielectric_constant": 3.17, "static_dielectric_constant": 11.0, "mean_born_charges_e": {"Al": 2.79, "O": -2.0, "Y": 3.63}}, "run_times": ["r²SCAN+rVV10 relaxation, perturbation theory with a field and Allen–Feldman sums in our DFT code (100 atoms): 402 s on 16 vCPUs (AMD EPYC)."]}